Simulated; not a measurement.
{"formula": "Rb2Se2S", "space_group": "Cmc2_1", "property": "relaxed structure and formation energy", "method": {"name": "r²SCAN+rVV10", "program": "dft"}, "notes": ["A learned potential took the relaxation's first steps, and DFT finished it. No distortion of lower symmetry was looked for, except any that an order of spins or orbitals brings, so the crystal may be unstable against one.", "The hull is built from a list of measured and predicted phases of these elements, in the same method. Most of those were relaxed by a learned potential and then loosely by DFT, which in a few left the potential's cell as it was.", "A label such as Rb1 counts that element's sites, in the structure's order.", "The formation energy is relative to bcc Rb, trigonal Se and orthorhombic S₈.", "Our list of phases has no other structure of this formula, so none was compared.", "The gap in r²SCAN+rVV10 is typically 20 to 30% too narrow, by our tests."], "structure": {"cell": {"a": 7.661, "b": 11.025, "c": 7.691}, "sites": [["Rb", "4a", 0, 0.089, 0], ["Rb", "4a", 0, 0.3984, 0.2494], ["Se", "8b", 0.2365, 0.3432, 0.8616], ["S", "4a", 0, 0.3048, 0.6969]], "relaxed_in": "r²SCAN+rVV10", "before_relaxation": {"source": "a calculated one, made by putting other elements into a structure from the Materials Project or the Crystallography Open Database and relaxing it with the learned potential PET-OMat", "space_group": "Cmc2_1", "cell": {"a": 7.874, "b": 11.146, "c": 8.109}, "sites": [["Rb", "4a", 0, 0.0891, 0], ["Rb", "4a", 0, 0.3999, 0.2367], ["Se", "8b", 0.2333, 0.34, 0.8521], ["S", "4a", 0, 0.3032, 0.6964]]}}, "values": {"formation_energy_eV_per_atom": -0.938, "energy_above_hull_meV_per_atom": 32, "cohesive_energy_eV_per_atom": 2.97, "band_gap_eV": 1.15, "gap_is_direct": false, "least_direct_gap_eV": 1.35, "density_g_per_cm3": 3.69, "volume_Å3_per_atom": 32.48, "magnetic_order": "none", "dimensions_of_bonding": 3, "is_polar": true, "nearest_neighbours_Å": {"Se–S": 2.25, "Rb–S": 3.3}, "neighbours": {"Rb1": "1 S at 3.33 Å and 6 Se (2 at 3.50, 2 at 3.52 and 2 at 3.54 Å)", "Rb2": "2 S at 3.30 and 3.59 Å and 6 Se (2 at 3.45, 2 at 3.48 and 2 at 3.54 Å)", "Se": "1 S at 2.25 Å and 6 Rb at 3.45 to 3.54 Å", "S": "2 Se at 2.25 Å (107° apart) and 3 Rb (1 at 3.30, 1 at 3.33 and 1 at 3.59 Å)"}, "shortest_distances_of_other_pairs_Å": {"Rb–Rb": 3.91}, "lowest_mixture_of_other_formulas": [{"formula": "Rb2Se3", "space_group": "Cmc2_1", "share_of_atoms": 0.667, "formation_energy_eV_per_atom": -0.967, "structure_is_from": "the Materials Project"}, {"formula": "Rb2S3", "space_group": "Cmc2_1", "share_of_atoms": 0.333, "formation_energy_eV_per_atom": -0.976, "structure_is_from": "the Materials Project"}], "energy_above_that_mixture_meV_per_atom": 32}, "notes_on_the_results": {"notes": ["No moments survive from a start with parallel spins.", "The band gap is indirect, from the zone-boundary point k = (0.5, 0.5, 0) to the zone-boundary point k = (0, 1, 0). The least direct gap lies at the zone-boundary point k = (0, 1, 0). Here k is in the reciprocal axes of the conventional cell."], "on_the_method": {"known_error": "On compounds with a large volume per atom in our tests, it missed measured formation enthalpies by 0.06 eV per atom and volumes by 1.7% on average. Its competing phases and elements may have used any of our builds. Put on one zero, their energies agreed within 0.13 meV per atom in nine of ten, but about one magnetic run in fifty ended in another state."}}, "run_times": {"relaxation_and_ground_state": ["The learned potential PET-MAD, first guess at the structure, which DFT may not use (10 atoms): 19 s on 4 vCPUs (AMD EPYC).", "r²SCAN+rVV10 single point (10 atoms, 36 k-points, spin-polarised): 8 s on 16 vCPUs (Intel Xeon).", "r²SCAN+rVV10 single point (10 atoms, 128 k-points): 25 s on 4 vCPUs (Intel Xeon).", "r²SCAN+rVV10 relaxation (10 atoms, 36 k-points, 6 steps): 12 s on 4 vCPUs (AMD EPYC 9R45).", "r²SCAN+rVV10 single point with band energies, 3 runs (10 atoms, 36 k-points): from 10 s (bands at 10 k-points) to 16 s (bands at 55 k-points) on 4 vCPUs, summing to 40 s.", "Together these used 8.5 vCPU-minutes."]}}